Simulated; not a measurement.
{"formula": "BaCa2Mg2Ga2", "space_group": "R-3m", "property": "optical response and colour of a metal", "method": {"name": "r²SCAN", "program": "dft", "known_error": "In our tests on 21 metals, its reflectance near 633 nm missed the measured one by 4 percentage points in the median, but by 19 to 28 in copper, TiN and AuAl₂, and in an earlier test by 38 in VN."}, "notes": ["The spectrum is that of independent particles, without local fields or spin–orbit coupling. The free electrons' damping isn't calculated, but taken as 0.1 eV. The transitions between bands are smeared by 0.1 eV, and their lifetimes, which would smooth peaks and dips, are left out.", "A reflectance is a flat surface's at normal incidence, and the colour is that of its mirror reflection in daylight. They and ε are means over polarisations. The film is free-standing and has that mean ε, and the sunlight is AM1.5G. The sphere is far smaller than the wavelength, and a value for a range is a mean over photon energy. The dip is the lowest clear local minimum from 390 to 750 nm, and its place is only rough.", "The lowest plasmon is taken as the first energy at which ε₁ rises through zero with an ε₂ under 2, or under 5 if that zero is sharp. The strongest peak of energy loss can lie far higher. Over 8 eV ε₁ often grazes zero, so the plasmon can be many eV wide, and another zero could have counted. Its energy hasn't been tested against measurement."], "structure": {"cell": {"a": 4.929, "c": 29.979}, "sites": [["Ba", "3a", 0, 0, 0], ["Ca", "6c", 0, 0, 0.1326], ["Mg", "6c", 0, 0, 0.4163], ["Ga", "6c", 0, 0, 0.2458]], "relaxed_in": "r²SCAN", "starting_structure": "a calculated one from the Alexandria database"}, "values": {"unscreened_plasma_energy_of_free_electrons_eV": 1.96, "least_unscreened_plasma_energy_over_polarisations_eV": 1.75, "polarisation_of_plasmon_and_onset": "across c", "lowest_plasmon_eV": 10.31, "interband_onset_eV": null, "reflectance_percent": {"450 nm": 47, "550 nm": 53, "633 nm": 51, "650 nm": 51}, "permittivity_at_633_nm": {"ε1": 2.9, "ε2": 19}, "dip_in_reflectance": {"wavelength_nm": 440, "reflectance_percent": 47}, "interband_ε2": {"0.5 eV": 20, "0.75 eV": 21, "1 eV": 24, "1.25 eV": 19, "1.5 eV": 18, "2 eV": 20, "3 eV": 13, "5 eV": 3.7}, "colour_CIELAB": {"L*": 77, "a*": -1, "b*": 4, "C*": 4}, "sunlight_absorbed_by_an_opaque_piece_percent": 50, "daylight_through_a_10_nm_film_percent": 27, "width_of_hyperbolic_range_eV": 0.0, "absorption_of_a_small_sphere_in_water_um2_per_um3": {"400 to 700 nm": 18, "700 to 1350 nm": 5.4}, "mean_interband_ε2_from_800_to_2500_nm": 20}, "ground_state": {"method": "r²SCAN", "program": "dft", "energy_above_hull_meV_per_atom": 35, "magnetic_order": "none"}, "notes_on_the_results": {"notes": ["The free electrons' plasma energy is 1.96 eV (2.1 across c and 1.7 along c). The plasmon is given for light polarised across c, where the crystal conducts best. That polarisation's ε₁ first rises through zero at 0.46 eV, but with an ε₂ of 31 that is too damped to count as a plasmon. The lowest zero that is sharp, or has little loss, is the plasmon at 10.31 eV.", "Up to 8 eV, the mean ε₂ of the transitions between bands has a local peak of 26 at 0.9 eV. For light polarised across c, the ε₂ of the transitions between bands is already over 1 at 0.3 eV, the lowest energy that is looked at, so no onset is given. A clear window, in which it stays under 1 just above the plasmon, is looked for only where the plasmon lies under 5 eV.", "At 633 nm, depending on the polarisation, it reflects 53% across c and 48% along c, a contrast of 4 points by the unrounded values.", "The absorption of a small sphere of it in water has no strong, clear peak between 0.5 and 5 eV, but rises to 143 μm² per μm³ by 5 eV. The sphere's plasmon needs ε₁ near −3.5 and a small ε₂.", "From 2.58 eV to 2.95 eV, ε₁ is negative for one polarisation and positive for another, and that is the widest of several such stretches. But to count as hyperbolic it has to be larger in size than ε₂ in both, and no such range is 0.05 eV wide. Within that stretch it comes nearest at 2.75 eV, where ε is −3.7 + 11i across c and 3.5 + 10i along c."]}, "run_times": {"this_property": ["r²SCAN single point with independent-particle optics (7 atoms, 338 k-points, 169-point k-mesh for the optics, 112 bands, k·p interpolation between the k-points): 51 s on 4 vCPUs (AMD EPYC)."]}}